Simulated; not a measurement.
{"material": "amorphous Ho₀.₈Ta₀.₂O₁.₇ on GaN", "family": "amorphous insulators on GaN and silicon carbide", "design": {"channel": "GaN", "host": "Ho", "guest": "Ta", "share": 0.2, "nitrogen": 0}, "what": "one cell of amorphous Ho₀.₈Ta₀.₂O₁.₇", "formula": "Ho29Ta7O61", "method": "Quenched from the melt with the learned potential PET-MAD, which also gave the vibrations, and relaxed with its cell in r²SCAN (our DFT code). The gap with vibrations is from one snapshot, so its difference from the gap at rest is noisy. A gap is at Γ. It passes over one filled level for every 20 anions, and up to as many empty ones that are spread over fewer than ten atoms. The optical permittivity is from r²SCAN in VASP.", "check_against_measurements": {"summary": "Barriers for holes were compared with 18 photoemission values from three groups, mostly of simple oxides on GaN. A change of insulator within one group's values was 0.63 eV off, against 1.03 eV for predicting no change, but among the metal oxides alone it was hardly better than predicting no change. Barriers for electrons failed the same check (1.6 eV off, no better than no change), and oxynitrides, the interface's own dipole and the other properties are unchecked.", "properties": {"barrier for holes": {"bar": "missed, with an error in a change of 0.63 eV, where 0.5 was allowed and predicting no change gives 1.03", "least_change_taken_as_resolved": "0.65 eV"}}, "failed": {"barrier for electrons": "an error in a change of 1.63 eV, against a bar of 0.50 and 1.60 for predicting no change"}}, "caveats": ["The learned potential treated Ho as Y. DFT has Ho with its 4f shell in the core, so the edges leave out any 4f levels.", "The hybrid's gaps of these glasses can miss those of real films by about 2 eV either way. Silica's is 9.9 eV against a measured 8.9 (Afanas'ev and Stesmans, 2000), and MgO's barriers on GaN are 2.3 eV for holes and 0.1 for electrons, against a measured 1.2 and 2.8 (Supardan and colleagues, 2019)."], "caution": "Some of these results are doubtful; see the notes after them.", "quench_ps": 14.1, "partly_crystallised": false, "density_g_cm3": 8.215, "optical_permittivity_zz": 3.759, "gap_ev": {"r2scan": 4.307, "hse06": 5.343, "dielectric_dependent_pbe0": 6.239, "dielectric_dependent_pbe0_with_vibrations": 6.074}, "cations": {"Ho": {"anions_around": 6.172, "median_bond_angstrom": 2.274}, "Ta": {"anions_around": 6.0, "median_bond_angstrom": 1.997}}, "largest_force_left_ev_angstrom": 0.025, "structure_from_learned_potential": {"lattice_angstrom": [[11.312, 0.0, 0.0], [0.0, 11.312, 0.0], [0.0, 0.0, 11.312]], "sites_fractional": [["Ho", 0.9219, 0.4711, 0.9376], ["O", 0.1691, 0.9458, 0.8049], ["O", 0.582, 0.9496, 0.1272], ["Ta", 0.5327, 0.7778, 0.7708], ["Ho", 0.0276, 0.2091, 0.1819], ["Ho", 0.7946, 0.7535, 0.508], ["Ho", 0.2792, 0.0885, 0.4415], ["Ho", 0.0736, 0.6461, 0.408], ["O", 0.2071, 0.5696, 0.9373], ["O", 0.4442, 0.8315, 0.6198], ["O", 0.319, 0.4143, 0.7485], ["Ho", 0.0996, 0.8477, 0.6348], ["O", 0.8733, 0.9421, 0.4393], ["O", 0.009, 0.1447, 0.7918], ["O", 0.3157, 0.1845, 0.8503], ["Ho", 0.5609, 0.9601, 0.3136], ["Ho", 0.4459, 0.8323, 0.0561], ["O", 0.9911, 0.3814, 0.292], ["Ho", 0.7646, 0.0118, 0.1001], ["Ta", 0.016, 0.999, 0.88], ["O", 0.5908, 0.4741, 0.9255], ["O", 0.0748, 0.8327, 0.2939], ["O", 0.9559, 0.8809, 0.7615], ["O", 0.7072, 0.0927, 0.2731], ["Ta", 0.303, 0.3407, 0.3201], ["Ho", 0.1607, 0.4751, 0.1052], ["O", 0.6058, 0.7804, 0.9236], ["O", 0.7712, 0.4418, 0.0716], ["Ho", 0.7837, 0.1232, 0.4602], ["Ho", 0.8288, 0.4836, 0.2569], ["Ho", 0.8019, 0.8101, 0.8627], ["O", 0.8916, 0.6578, 0.3261], ["O", 0.4728, 0.6268, 0.4594], ["O", 0.5818, 0.3842, 0.6398], ["Ho", 0.4563, 0.5904, 0.2547], ["Ho", 0.5861, 0.2479, 0.2934], ["O", 0.3082, 0.3708, 0.006], ["Ho", 0.1784, 0.9562, 0.1208], ["O", 0.7766, 0.3549, 0.839], ["O", 0.5398, 0.9641, 0.763], ["Ho", 0.1432, 0.2724, 0.8798], ["O", 0.091, 0.4922, 0.5204], ["O", 0.8037, 0.6156, 0.8787], ["O", 0.1771, 0.7027, 0.7249], ["O", 0.7377, 0.5779, 0.562], ["Ta", 0.0151, 0.9821, 0.3581], ["Ho", 0.3944, 0.517, 0.909], ["O", 0.0386, 0.3401, 0.0307], ["O", 0.9468, 0.9993, 0.1922], ["O", 0.0944, 0.0986, 0.0057], ["O", 0.8467, 0.0061, 0.9126], ["O", 0.503, 0.6158, 0.7567], ["Ho", 0.6667, 0.6203, 0.0459], ["O", 0.7006, 0.0685, 0.6394], ["Ho", 0.9503, 0.7602, 0.1551], ["Ho", 0.6076, 0.4748, 0.476], ["O", 0.725, 0.353, 0.372], ["O", 0.2073, 0.292, 0.1946], ["O", 0.5504, 0.2358, 0.8867], ["O", 0.6285, 0.8819, 0.4806], ["O", 0.349, 0.0129, 0.0237], ["O", 0.4688, 0.6308, 0.0675], ["O", 0.9803, 0.735, 0.5432], ["O", 0.26, 0.7902, 0.0901], ["O", 0.6475, 0.5766, 0.2432], ["Ho", 0.3519, 0.0033, 0.8153], ["O", 0.4046, 0.0982, 0.6277], ["Ho", 0.1906, 0.7544, 0.9101], ["Ho", 0.1654, 0.5187, 0.6968], ["O", 0.3813, 0.8076, 0.8657], ["Ho", 0.4455, 0.2749, 0.7207], ["O", 0.8745, 0.2432, 0.5849], ["Ho", 0.3986, 0.2058, 0.032], ["O", 0.4443, 0.7865, 0.2911], ["O", 0.7688, 0.1979, 0.0299], ["O", 0.4079, 0.9523, 0.4378], ["Ho", 0.6834, 0.5198, 0.7462], ["O", 0.5749, 0.1165, 0.458], ["O", 0.0414, 0.4131, 0.7928], ["Ta", 0.399, 0.7757, 0.4622], ["O", 0.1205, 0.9928, 0.4988], ["O", 0.4636, 0.4031, 0.3467], ["O", 0.69, 0.7733, 0.7022], ["O", 0.162, 0.066, 0.2801], ["O", 0.2654, 0.5057, 0.2748], ["O", 0.9649, 0.1534, 0.3709], ["Ho", 0.8208, 0.1832, 0.7555], ["O", 0.7896, 0.7988, 0.068], ["O", 0.0414, 0.8608, 0.9964], ["Ho", 0.0145, 0.3215, 0.4747], ["O", 0.9906, 0.582, 0.0963], ["O", 0.2404, 0.7464, 0.4742], ["Ta", 0.6673, 0.3205, 0.9833], ["O", 0.3907, 0.1908, 0.2926], ["O", 0.5541, 0.299, 0.1121], ["Ta", 0.552, 0.0, 0.5895], ["O", 0.2236, 0.2826, 0.4536]]}, "structure_after_r2scan": {"lattice_angstrom": [[11.054, -0.271, 0.172], [-0.271, 11.318, 0.119], [0.172, 0.119, 11.362]], "sites_fractional": [["Ho", 0.9256, 0.4735, 0.9295], ["O", 0.1747, 0.943, 0.8052], ["O", 0.5824, 0.9429, 0.1319], ["Ta", 0.5314, 0.7829, 0.7793], ["Ho", 0.0353, 0.202, 0.1747], ["Ho", 0.7817, 0.7754, 0.5348], ["Ho", 0.2792, 0.0865, 0.445], ["Ho", 0.065, 0.6609, 0.4128], ["O", 0.2028, 0.569, 0.9482], ["O", 0.4433, 0.83, 0.6277], ["O", 0.3078, 0.4117, 0.7514], ["Ho", 0.1016, 0.8475, 0.6421], ["O", 0.8602, 0.9505, 0.4393], ["O", 0.0164, 0.152, 0.7903], ["O", 0.3099, 0.1832, 0.8528], ["Ho", 0.5555, 0.9672, 0.3147], ["Ho", 0.4421, 0.8247, 0.0653], ["O", 0.0083, 0.3799, 0.2701], ["Ho", 0.7668, 0.0095, 0.1018], ["Ta", 0.0225, 0.0064, 0.8784], ["O", 0.5839, 0.4713, 0.9226], ["O", 0.0681, 0.8359, 0.2937], ["O", 0.9541, 0.893, 0.7575], ["O", 0.7093, 0.0992, 0.2684], ["Ta", 0.3117, 0.3328, 0.3152], ["Ho", 0.155, 0.4682, 0.1113], ["O", 0.6054, 0.7784, 0.929], ["O", 0.7683, 0.4351, 0.0625], ["Ho", 0.7842, 0.1331, 0.4543], ["Ho", 0.8423, 0.478, 0.2385], ["Ho", 0.8076, 0.8102, 0.8721], ["O", 0.9016, 0.6418, 0.3148], ["O", 0.4817, 0.6242, 0.4637], ["O", 0.5838, 0.3887, 0.6379], ["Ho", 0.4626, 0.5893, 0.2639], ["Ho", 0.5941, 0.2525, 0.2864], ["O", 0.3005, 0.3713, 0.9962], ["Ho", 0.1728, 0.9529, 0.1238], ["O", 0.7759, 0.3559, 0.8318], ["O", 0.5396, 0.9653, 0.7647], ["Ho", 0.152, 0.2909, 0.8723], ["O", 0.0879, 0.4986, 0.511], ["O", 0.8063, 0.6163, 0.8761], ["O", 0.1518, 0.6956, 0.7377], ["O", 0.7355, 0.5911, 0.5672], ["Ta", 0.0127, 0.9824, 0.3608], ["Ho", 0.3902, 0.523, 0.9112], ["O", 0.0358, 0.3381, 0.0245], ["O", 0.9499, 0.0018, 0.1917], ["O", 0.1023, 0.0988, 0.0049], ["O", 0.8512, 0.005, 0.9189], ["O", 0.5023, 0.6198, 0.7582], ["Ho", 0.6662, 0.6119, 0.0447], ["O", 0.7015, 0.0739, 0.6335], ["Ho", 0.9497, 0.753, 0.1545], ["Ho", 0.623, 0.4759, 0.4726], ["O", 0.7407, 0.3504, 0.3723], ["O", 0.2228, 0.2786, 0.1848], ["O", 0.5406, 0.2326, 0.8833], ["O", 0.6158, 0.8814, 0.4794], ["O", 0.3499, 0.0094, 0.0288], ["O", 0.4668, 0.627, 0.0752], ["O", 0.9729, 0.7503, 0.5419], ["O", 0.2478, 0.7857, 0.0984], ["O", 0.6532, 0.5628, 0.2383], ["Ho", 0.3572, 0.0068, 0.8299], ["O", 0.4037, 0.1, 0.6324], ["Ho", 0.1829, 0.7506, 0.9172], ["Ho", 0.1677, 0.5226, 0.6804], ["O", 0.3777, 0.8042, 0.8758], ["Ho", 0.44, 0.2784, 0.7235], ["O", 0.8833, 0.2485, 0.5773], ["Ho", 0.3813, 0.2082, 0.0368], ["O", 0.4455, 0.7842, 0.2969], ["O", 0.7558, 0.1903, 0.0232], ["O", 0.4008, 0.9494, 0.4452], ["Ho", 0.6812, 0.5225, 0.7467], ["O", 0.5753, 0.1187, 0.4546], ["O", 0.0415, 0.4192, 0.7828], ["Ta", 0.4073, 0.771, 0.4699], ["O", 0.1144, 0.9894, 0.5004], ["O", 0.4725, 0.3991, 0.3522], ["O", 0.6966, 0.7871, 0.7106], ["O", 0.1696, 0.0609, 0.2817], ["O", 0.2777, 0.4931, 0.267], ["O", 0.972, 0.155, 0.3648], ["Ho", 0.8289, 0.1901, 0.7469], ["O", 0.7871, 0.7883, 0.0727], ["O", 0.0364, 0.8599, 0.9943], ["Ho", 0.0201, 0.3286, 0.4568], ["O", 0.9832, 0.5777, 0.0907], ["O", 0.2435, 0.7354, 0.4895], ["Ta", 0.6624, 0.3147, 0.9764], ["O", 0.3984, 0.184, 0.2978], ["O", 0.5439, 0.2958, 0.1096], ["Ta", 0.5463, 0.0043, 0.5898], ["O", 0.2215, 0.2803, 0.4501]]}, "notes_on_the_results": {"known_limit": "Against 12 measured cases on GaN and SiC, ten of this method's conduction edges were within about 0.8 eV, as often high as low. MgO's was about 3 eV too low, and that of an oxide of Al and Ti 1.5 eV too high. So a change in the barrier for electrons between insulators was no better than predicting none. Where our DFT code holds a lanthanide's 4f shell in the core, it uses pslibrary's PAW files with an added f projector. That projector was set by agreement with VASP, so a repeat in VASP isn't wholly independent. "}, "run_times": ["r²SCAN and HSE06 on the channel's crystal in our DFT code (4 atoms): 11 s on 16 vCPUs (Intel Xeon).", "melt, quench and vibrations of the glass with PET-MAD, 6 runs (97 atoms): 1,754 to 2,064 s each on 4 vCPUs (AMD EPYC).", "r²SCAN relaxation of the glass in our DFT code, 6 runs (97 atoms): 87 to 272 s each on 16 vCPUs (AMD EPYC).", "levels of the glass in our DFT code, once with HSE06 and twice with dielectric-dependent PBE0, 6 runs (97 atoms): 202 to 281 s each on 16 vCPUs (AMD EPYC).", "melt and quench of the insulator on the channel with PET-MAD, 10 runs (285 atoms): 1,147 to 1,678 s each on 16 vCPUs (AMD EPYC).", "r²SCAN relaxation of the stack in our DFT code, 10 runs (375 atoms): 529 to 1,719 s each on 16 vCPUs (AMD EPYC, Intel Xeon)."]}